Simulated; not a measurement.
{"material": "amorphous Ge₄₇Se₂₈Te₂₅", "nominal_atomic_percent": {"Ge": 47.0, "Se": 28.0, "Te": 25.0}, "how_its_cells_were_made": "A learned potential (a NEP) cooled 6 melts of about 100 atoms (starting temperature 1200 K) at 0.7 K/ps, under 0.3 GPa, and another, PET-MAD, annealed them. VASP, in r²SCAN+rVV10 without spin, then relaxed each glass's atoms and volume at 0 K. The melts were cooled under a load, which was chosen to bring six trial glasses near their measured densities. So fast a quench leaves more disorder than a real glass has, and the composition may really crystallise or unmix.", "cell": "Number 3 of 6. One cell's values scatter about the glass's.", "atoms_in_the_cell": {"Ge": 47, "Se": 28, "Te": 25}, "structure": {"method": "A learned potential's quench, last relaxed in r²SCAN+rVV10 by our DFT code.", "cubic_cell_side_angstrom": 14.192, "positions_angstrom": {"Ge": [[12.13, 10.43, 11.8], [14.08, 5.29, 6.33], [5.1, 8.72, 7.27], [10.36, 4.47, 0.8], [0.43, 9.84, 0.15], [2.47, 11.03, 3.57], [0.48, 13.67, 4.13], [0.03, 0.54, 8.39], [7.45, 13.35, 13.4], [5.76, 7.05, 13.16], [9.89, 3.09, 10.97], [13.37, 1.92, 12.95], [3.22, 6.75, 4.2], [5.28, 10.5, 11.01], [3.67, 4.41, 10.45], [1.65, 2.88, 6.22], [8.44, 13.72, 11.06], [5.56, 4.69, 2.86], [5.22, 2.38, 13.76], [9.59, 8.72, 0.54], [10.6, 6.85, 11.91], [13.99, 5.93, 0.82], [0.54, 2.64, 2.52], [6.72, 7.36, 4.35], [0.76, 13.53, 12.63], [5.52, 12.55, 9.41], [8.88, 3.27, 4.67], [13.25, 9.69, 2.24], [8.85, 1.95, 7.79], [2.08, 11.47, 13.35], [11.17, 0.41, 13.39], [8.26, 10.53, 6.09], [7.03, 1.05, 0.83], [5.88, 11.39, 13.26], [8.79, 14.04, 6.38], [3.54, 7.33, 8.8], [3.25, 7.43, 12.77], [6.18, 11.98, 5.91], [12.38, 0.33, 4.77], [10.67, 5.23, 8.19], [10.12, 6.27, 5.88], [13.03, 11.16, 9.54], [2.66, 2.15, 10.25], [7.37, 11.04, 2.25], [10.84, 10.25, 6.49], [12.62, 7.92, 8.05], [13.53, 10.57, 5.58]], "Se": [[7.94, 4.45, 2.82], [4.07, 3.44, 1.48], [7.49, 8.71, 7.44], [8.99, 6.4, 13.82], [4.63, 4.81, 5.02], [0.2, 9.41, 8.55], [4.64, 5.14, 8.45], [8.35, 9.46, 3.8], [13.58, 8.64, 12.5], [6.64, 9.57, 0.45], [0.71, 9.09, 3.87], [10.8, 14.13, 10.96], [4.5, 11.11, 7.51], [12.88, 5.84, 9.14], [2.59, 1.09, 8.06], [9.01, 0.99, 4.19], [5.59, 6.94, 2.13], [13.51, 2.08, 6.26], [1.44, 12.14, 5.76], [4.72, 8.82, 4.88], [4.02, 12.1, 0.4], [7.98, 11.98, 9.49], [11.0, 4.29, 4.7], [11.02, 2.81, 8.51], [12.46, 7.31, 5.72], [7.74, 3.8, 6.71], [10.61, 8.93, 8.65], [1.16, 12.61, 2.09]], "Te": [[12.11, 4.38, 12.83], [1.0, 12.59, 10.1], [1.88, 7.15, 6.6], [0.53, 5.08, 3.43], [3.73, 0.65, 12.08], [11.81, 12.53, 7.64], [7.42, 1.81, 10.07], [2.38, 1.38, 4.01], [2.77, 9.72, 11.43], [0.04, 2.56, 10.41], [5.74, 4.44, 12.1], [5.71, 12.65, 3.45], [8.91, 5.6, 10.13], [9.67, 9.57, 12.04], [11.87, 7.51, 1.88], [12.41, 1.57, 2.35], [6.36, 8.12, 10.76], [6.09, 0.21, 6.77], [2.02, 7.79, 0.91], [9.26, 12.42, 0.97], [12.71, 12.18, 13.63], [1.7, 5.83, 11.36], [1.29, 2.97, 0.06], [8.95, 2.42, 13.75], [11.94, 11.57, 3.48]]}}, "density": {"method": "The volume that VASP's r²SCAN+rVV10 gave after the learned potential's quench.", "known_error": "It was about 4% under the measured density in 32 chalcogenide glasses and films.", "g_per_cm3": 5.12}, "thermal_conductivity": {"method": "Calculated by the harmonic theory of Allen and Feldman, in r²SCAN+rVV10 without spin, by our plane-wave PAW DFT code. That relaxed the cell's atoms again at its volume, to 0.003 eV/Å, and found its force constants by perturbation theory, at 300 eV and Γ. They were interpolated to 4×4×4 wavevectors, with the long-ranged forces of the Born charges. A mode's diffusivity sums its couplings to the others by the heat flux, and we gave that sum's delta function a Gaussian's standard deviation of 0.38 meV, which is four spacings of the lower half of the modes. The modes have Bose–Einstein statistics, and the structure is frozen at every temperature. Anharmonicity, the long free paths of sound waves, any electrons' heat and a film's interfaces are left out.", "known_error": "It usually reads low, and it failed its check on changes. For about 35 chalcogenide glasses and films at room temperature, it gave a median of about 0.75 of the measured value, and 0.6 to 1.15 for eight in ten. Most bulk selenides read about 0.7, as did Ge₂Sb₂Te₅, the best-measured film, while one laboratory's films and two Te-rich glasses mostly read high. It followed the changes among bulk Ge–Ga–Se glasses, but among like tellurides it did worse than assuming none. Other temperatures are unchecked, and many such glasses soften or crystallise below 600 K.", "at_300_k_w_per_m_k": 0.175, "along_x_y_and_z_at_300_k_w_per_m_k": [0.15, 0.194, 0.181], "by_temperature_w_per_m_k": {"100 K": 0.158, "150 K": 0.168, "200 K": 0.172, "250 K": 0.174, "300 K": 0.175, "400 K": 0.176, "500 K": 0.177, "600 K": 0.177}}, "dielectric_response": {"method": "Perturbation theory in r²SCAN+rVV10 by our DFT code, on one shifted k-point, with the ions' part from the harmonic modes at Γ. One soft mode can dominate that part in a cell.", "known_error": "These weren't checked against measurements, and defect levels in a quenched cell's gap can inflate them. In 99 chalcogenide cells the electronic constant was a median 6% above that of a method in VASP, and the static one 9%. In this cell, the program warned that the k-points may be too few for this response.", "electronic_dielectric_constant": 14.3, "static_dielectric_constant": 25.8, "mean_born_charges_e": {"Ge": 2.16, "Se": -2.06, "Te": -1.76}}, "run_times": ["r²SCAN+rVV10 relaxation, perturbation theory with a field and Allen–Feldman sums in our DFT code (100 atoms): 948 s on 16 vCPUs (AMD EPYC)."]}